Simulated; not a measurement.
{"formula": "HoPd2Ge2", "space_group": "I4/mmm", "property": "orbital make-up of the electronic states", "method": {"name": "r²SCAN, with Löwdin's projections of the states", "program": "our DFT code", "known_error": "In our tests on 61 crystals, our DFT code and VASP agreed within 0.05 eV on a centre and 1 point on a share nine times in ten, but another choice of orbitals often changes a share by 10 to 60% of itself, and typically moves a centre by 0.1 eV, or by 0.3 for an early metal's d and 0.7 for a metal's p."}, "notes": ["Our DFT code projects the states on free atoms' orbitals, made orthogonal by Löwdin's method, and our own script averages over energy, so counts and shares are approximate.", "A shell's centre is the mean energy of the middle 80% of its filled states, over all its element's atoms, and its marks are the means around their 10% and 90% points. Its count includes its share of the bonds, so a formally empty shell has one too.", "Energies are from the Fermi level, and states are counted down to −12 eV, or −17 for Ho 5d, Ge 4s and Ge 4p. A shell may have gaps between its marks, so its centre is a mean and needn't be a level. Weight in a distant band can pull a mark far out, and the centre too.", "Densities of states are of both spins, and are converged to about 5%, except beside narrow peaks and in dips. Those at the Fermi level are averaged over about 0.1 eV, so beside a steep edge they take in its tail.", "The rest of the states lies in shells that aren't named, such as most elements' outer s, or in no orbital, as between the atoms. Most metals' empty p shells aren't projected on, so their neighbours' counts and shares take in part of that weight.", "The d shell of Ho is wide enough to take in part of the neighbours' states, so its weight in the filled states and at the Fermi level can be too high.", "The remaining notes are on the crystal's structure and ground state.", "Ho is calculated as trivalent, with its 4f electrons held in the core, so their moment and levels are left out. Its PAW file is pslibrary's, regenerated with an added f projector that was set by agreement with VASP."], "structure": {"cell": {"a": 4.211, "c": 10.149}, "sites": [["Ho", "2a", 0, 0, 0], ["Pd", "4d", 0, 0.5, 0.25], ["Ge", "4e", 0, 0, 0.3816]], "relaxed_in": "r²SCAN", "starting_structure": "a measured one from the Crystallography Open Database"}, "values": {"filled_shells": {"Ho 5d": {"electrons_per_atom": 2.0, "centre_eV": -2.58, "lower_mark_eV": -8.0, "upper_mark_eV": -0.3}, "Pd 4d": {"electrons_per_atom": 9.3, "centre_eV": -3.62, "lower_mark_eV": -5.3, "upper_mark_eV": -1.7}, "Ge 4s": {"electrons_per_atom": 1.3, "centre_eV": -9.42, "lower_mark_eV": -11.1, "upper_mark_eV": -3.8}, "Ge 4p": {"electrons_per_atom": 2.9, "centre_eV": -3.62, "lower_mark_eV": -6.6, "upper_mark_eV": -0.7}}, "states_at_the_fermi_level_per_eV_per_atom": 0.46, "mean_states_per_eV_per_atom_in_ranges_from_the_fermi_level": {"−1.5 to 0 eV": 0.53, "−0.3 to 0 eV": 0.55, "0 to 0.3 eV": 0.38, "0 to 1.5 eV": 0.31}, "shares_at_the_fermi_level_percent": {"Pd 4d": 30, "Ge 4p": 30, "Ho 5d": 29, "Ge 4s": 4, "the rest": 7}, "states_at_the_fermi_level_per_eV_per_atom_of_its_element": {"Ho 5d": 0.66, "Pd 4d": 0.35, "Ge 4s": 0.046, "Ge 4p": 0.34}}, "ground_state": {"method": "r²SCAN", "program": "our DFT code", "energy_above_hull_meV_per_atom": 0, "magnetic_order_without_4f_moments": "none"}, "notes_on_the_results": {"notes": ["Within 1.5 eV of the Fermi level the density of states, per eV and atom and averaged over about 0.1 eV, is highest (0.75) at −0.45 eV. It stays above half of that from −1.08 to +0.18 eV. Within 1.5 eV of the Fermi level it is lowest (0.19) at the upper end of that range."]}, "run_times": {"this_property": ["Our DFT code, r²SCAN single point with density of states (5 atoms, 9×9×9 k-mesh, 17×17×17 k-mesh for the density of states): 35 s on 4 vCPUs (AMD EPYC)."]}}